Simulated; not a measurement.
{"formula": "Ti3Co4Sn", "space_group": "P4/mmm", "property": "relaxed structure and formation energy", "method": {"name": "r²SCAN", "program": "dft", "known_error": "On magnetic metals in our tests, it missed measured formation enthalpies by 0.08 eV per atom and volumes by 2% on average. Its competing phases and elements may have used any of our builds. Put on one zero, their energies agreed within 0.13 meV per atom in nine of ten, but about one magnetic run in fifty ended in another state."}, "notes": ["A learned potential took the relaxation's first steps, and DFT finished it. No distortion of lower symmetry was looked for, except any that an order of spins or orbitals brings, so the crystal may be unstable against one.", "The values with spin–orbit coupling rest on a further run, with no atom moved and the spins started along c. All the others leave it out.", "The hull is built from a list of measured and predicted phases of these elements, in the same method. Most of those were relaxed by a learned potential and then loosely by DFT, which in a few left the potential's cell as it was.", "In our tests the cohesive energies of 22 transition metals missed by 0.4 eV per atom on average, and a compound carries its elements' errors in proportion.", "The states at the Fermi level are averaged over about 0.1 eV.", "A label such as Ti1 counts that element's sites, in the structure's order.", "The formation energy is relative to ω-Ti (lower in r²SCAN than its usual form), ferromagnetic fcc Co (lower in r²SCAN than its usual form) and grey Sn.", "Our list of phases has no other structure of this formula, so none was compared.", "r²SCAN puts the magnetic metals Cr, Fe and Co too low in energy beside many of their compounds, so one that has been made can seem unstable, most of all where that element is among its competing phases. In our tests, the formation energies of CoSb, Co₂P, Zr₂Co, HfCo₂, FeGe, FeSi and Cr₃Si lay about 0.1 to 0.2 eV per atom above measured ones, but those of Pt's alloys with Cr or Fe (CrPt₃, FePt, FePt₃ and Fe₃Pt) lay about as far below. r²SCAN puts grey tin, the reference for Sn, about 0.1 eV per atom too far below white tin, the metal (against the real difference in Mehl et al., arXiv:2010.07168). So a metal's formation energy can be about 0.1 eV too high for each Sn atom, as our fit to measured intermetallics also finds, with a wide scatter. That changes its energy above the hull only where elemental Sn is a competing phase.", "r²SCAN can give a metal moments that are too large, or that the real one lacks, and can choose the wrong order."], "structure": {"cell": {"a": 4.252, "c": 6.058}, "sites": [["Ti", "1a", 0, 0, 0], ["Ti", "1b", 0, 0, 0.5], ["Ti", "1c", 0.5, 0.5, 0], ["Co", "4i", 0, 0.5, 0.2357], ["Sn", "1d", 0.5, 0.5, 0.5]], "relaxed_in": "r²SCAN", "before_relaxation": {"source": "a calculated one from the Alexandria database", "space_group": "P4/mmm", "cell": {"a": 4.235, "c": 6.119}, "sites": [["Ti", "1a", 0, 0, 0], ["Ti", "1b", 0, 0, 0.5], ["Ti", "1c", 0.5, 0.5, 0], ["Co", "4i", 0, 0.5, 0.2329], ["Sn", "1d", 0.5, 0.5, 0.5]]}}, "values": {"formation_energy_eV_per_atom": -0.379, "energy_above_hull_meV_per_atom": 16, "cohesive_energy_eV_per_atom": 4.91, "band_gap_eV": 0.0, "states_at_fermi_level_per_eV_per_atom": 0.39, "unenhanced_sommerfeld_coefficient_mJ_per_K2_per_mol_of_atoms": 0.93, "density_g_per_cm3": 7.55, "volume_Å3_per_atom": 13.69, "magnetic_order": "ferromagnetic", "kind_of_order_is_decided_in_this_method": true, "net_moment_μB_per_formula_unit": 3.97, "formation_energy_with_spin_orbit_eV_per_atom": -0.379, "band_gap_with_spin_orbit_eV": 0.0, "states_at_fermi_level_with_spin_orbit_per_eV_per_atom": 0.39, "dimensions_of_bonding": 3, "is_polar": false, "nearest_neighbours_Å": {"Ti–Co": 2.56, "Co–Sn": 2.66}, "neighbours": {"Ti1": "8 Co at 2.56 Å and 6 Ti (4 at 3.01 and 2 at 3.03 Å)", "Ti2": "8 Co at 2.66 Å, 4 Sn at 3.01 Å and 2 Ti at 3.03 Å", "Ti3": "8 Co at 2.56 Å, 4 Ti at 3.01 Å and 2 Sn at 3.03 Å", "Co": "6 Ti (4 at 2.56 and 2 at 2.66 Å), 2 Sn at 2.66 Å and 5 Co (1 at 2.86 and 4 at 3.01 Å)", "Sn": "8 Co at 2.66 Å and 6 Ti (4 at 3.01 and 2 at 3.03 Å)"}, "lowest_mixture_of_other_formulas": [{"formula": "Ti2Co3Sn", "space_group": "P-3m1", "share_of_atoms": 0.75, "formation_energy_eV_per_atom": -0.391, "structure_is_from": "Alexandria"}, {"formula": "TiCo", "space_group": "Pm-3m", "share_of_atoms": 0.25, "formation_energy_eV_per_atom": -0.408, "structure_is_from": "the Materials Project"}], "energy_above_that_mixture_meV_per_atom": 16}, "notes_on_the_results": {"notes": ["The relaxed crystal is itself among the listed phases, one from Alexandria."]}, "run_times": {"relaxation_and_ground_state": ["The learned potential PET-OMat, first guess at the structure, which DFT may not use (8 atoms): 11 s on 4 vCPUs (AMD EPYC).", "r²SCAN single point, 2 runs (8 atoms, spin-polarised): 18 s (96 k-points) and 31 s (392 k-points, light settings) on 4 vCPUs (AMD EPYC).", "r²SCAN relaxation, 4 runs (spin-polarised, 5 steps): from 9 s (8 atoms, 360 k-points) to 37 s (16 atoms, 243 k-points) on 16 vCPUs (AMD EPYC), summing to 99 s.", "r²SCAN single point, 12 runs: from 9 s (8 atoms, 392 k-points, light settings) to 39 s (16 atoms, 196 k-points, spin-polarised, light settings) on 4 vCPUs (AMD EPYC), summing to 4.0 min.", "r²SCAN single point, 7 runs (spin-polarised): from 11 s (16 atoms, 200 k-points, light settings) to 37 s (32 atoms, 128 k-points, light settings) on 16 vCPUs (AMD EPYC), summing to 2.3 min.", "r²SCAN single point with band energies (8 atoms, 768 k-points, bands at 193 k-points, spin-polarised): 14 s on 16 vCPUs (AMD EPYC).", "r²SCAN single point with density of states (8 atoms, 245 k-points, 1,960-point k-mesh for the density of states, spin-polarised): 10 s on 16 vCPUs (AMD EPYC).", "r²SCAN+SOC single point with density of states (8 atoms, 245 k-points, 1,960-point k-mesh for the density of states): 25 s on 16 vCPUs (AMD EPYC).", "Together these used 96 vCPU-minutes."]}}